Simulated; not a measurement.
{"formula": "Mn3Ag0.5Cu0.5N", "space_group": "Pm-3m", "property": "random alloy", "of": {"alloy": "Mn3Ag1-xCuxN", "x": 0.5}, "method": {"name": "r²SCAN on a special quasirandom cell of 80 atoms, at 0 K and without the entropy of mixing", "program": "The DFT code, and icet 4.0 for the arrangement", "known_error": "We have no test on such alloys, and in our tests on eight alloys of two metals, the mixing energy missed the measured or fitted one by 17 meV per atom on average, and by 48 in Cu–Au."}, "notes": ["In our tests on metals, r²SCAN made strong magnets' moments 14% too large on average, and gave moments to many that have no magnetic order, which can also shift a mixing energy.", "Without a U, r²SCAN's gap in a compound with moments on an open d shell can be several times too narrow, or missing.", "The distances are means over each shared site's 12 nearest atoms."], "structure": {"cell": {"a": 3.981}, "sites": [["Mn", "3c", 0, 0.5, 0.5], [{"Ag": 0.5, "Cu": 0.5}, "1a", 0, 0, 0], ["N", "1b", 0.5, 0.5, 0.5]], "relaxed_in": "r²SCAN", "starting_structure": "one between the relaxed Mn3AgN and Mn3CuN, both begun in the structure of Mn3AgN, which is a measured one from the Crystallography Open Database"}, "values": {"mixing_energy_meV_per_atom": 1.6, "interaction_parameter_eV_per_shared_site": 0.031, "formation_energy_eV_per_atom": -0.318, "net_spin_moment_μB_per_atom": 2.16, "mean_sizes_of_spin_moments_in_atomic_spheres_μB": {"Mn": 3.24, "N": 0.06}, "density_g_per_cm3": 6.96, "volume_Å3_per_atom": 12.62, "volume_above_vegards_law_percent": 0.1, "mean_nearest_neighbour_distances_Å": {"Mn–Ag": 2.84, "Mn–Cu": 2.79}}, "ground_state": {"method": "r²SCAN", "program": "dft", "energy_above_hull_meV_per_atom": 18}, "notes_on_the_results": {"notes": ["Among measured and predicted phases the hull is of Mn3N2 (I4/mmm), Mn3AgN (Pm-3m), Mn2Cu (I4/mmm) and Ag, and lies 16 meV per atom below the end members in this structure, from which the mixing energy is taken.", "The mixing energy takes the end members on the cell's own k-points, and would be 1.4 meV per atom with them on their usual meshes. In our tests on small cells of metals, the k-points left errors of up to 4 meV per atom in the mixing energy.", "The cell's spins were started in the ferromagnetic order that was found for Mn3AgN, but any on Cu as they lie in Mn3CuN. No other start was tried, so a lower state may exist, and a real alloy's spins may be disordered. The mixing energy is taken from each end member's own lowest state, which for Mn3CuN is ferromagnetic.", "The structure is the supercell's average, in Mn3AgN's symmetry, and the atoms lie up to 0.06 Å from its sites. A learned potential took the relaxation's first steps, and DFT finished it.", "The formation energy is relative to antiferromagnetic δ-Mn (lower in r²SCAN than its usual form), fcc Ag, fcc Cu and N₂ molecules."]}, "run_times": {"this_property": ["r²SCAN single point, 10 runs (spin-polarised): from 6 s (5 atoms, 128 k-points) to 25 s (10 atoms, 432 k-points, light settings) on 4 vCPUs (AMD EPYC), summing to 2.1 min.", "r²SCAN single point (10 atoms, 864 k-points, spin-polarised): 10 s on 16 vCPUs (AMD EPYC).", "r²SCAN relaxation (5 atoms, 686 k-points, spin-polarised, 5 steps): 11 s on 4 vCPUs (AMD EPYC).", "r²SCAN relaxation, 3 runs (spin-polarised): from 7 s (5 atoms, 9×9×9 k-mesh, 5 steps) to 14 s (10 atoms, 294 k-points, 7 steps) on 16 vCPUs (AMD EPYC), summing to 29 s.", "r²SCAN single point, 13 runs (spin-polarised): from 9 s (5 atoms, 256 k-points) to 37 s (10 atoms, 432 k-points, light settings) on 4 vCPUs (Intel Xeon), summing to 4.1 min.", "r²SCAN single point, 2 runs (spin-polarised): 14 s (10 atoms, 1,024 k-points) and 9.3 min (80 atoms, 5×5×5 k-mesh) on 16 vCPUs (Intel Xeon).", "r²SCAN relaxation, 4 runs (spin-polarised): from 18 s (10 atoms, 294 k-points, 7 steps) to 16 min (80 atoms, 48 k-points, 6 steps) on 16 vCPUs (Intel Xeon), summing to 18 min.", "r²SCAN relaxation (5 atoms, 686 k-points, spin-polarised, 6 steps): 37 s on 4 vCPUs (Intel Xeon).", "r²SCAN single point with band energies (5 atoms, 12×12×12 k-mesh, bands at 140 k-points, spin-polarised): 17 s on 4 vCPUs (AMD EPYC).", "The learned potential PET-OMat, first guess at the structure, which DFT may not use (5 atoms): 8 s on 4 vCPUs (Intel Xeon).", "r²SCAN single point with band energies (5 atoms, 2,048 k-points, bands at 140 k-points, spin-polarised): 25 s on 4 vCPUs (Intel Xeon).", "The learned potential PET-OMat, relaxations of the shaken end members, with the choice of their supercell (80 atoms): 17 s on 4 vCPUs (Intel Xeon).", "icet and the learned potential PET-OMat, search for a special quasirandom structure, and its relaxation to start DFT from (80 atoms): 26 s on 4 vCPUs (Intel Xeon).", "Together these used 8.0 vCPU-hours.", "Its runs, timed or not, include those on its pure end members."]}}